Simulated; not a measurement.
{"formula": "Pb2ZrTiO6", "space_group": "P4mm", "property": "effective masses", "method": {"name": "r²SCAN without spin–orbit coupling or phonons, as the bare bands' conductivity masses, averaged over each edge's carriers at 300 K", "program": "The DFT code and BoltzTraP2 26.3.1", "known_error": "In our tests against HSE06 with spin–orbit coupling, r²SCAN's mean masses were 8% off for the electrons of 12 semiconductors and 13% off for the holes of nine, which were mostly too light."}, "notes": ["A carrier's mass is the harmonic mean over directions.", "The distance to the next band is the least at one k-point, among the states within 0.1 eV of the edge.", "Values are capped at 50 mₑ. A heavier mass is only rough, and the interpolation's noise can make it far too light.", "The remaining notes are on the crystal's structure and ground state.", "The gap in r²SCAN is typically 20 to 30% too narrow, by our tests."], "caution": "Some of these results are doubtful; see the notes after them.", "structure": {"cell": {"a": 3.999, "c": 8.565}, "sites": [["Pb", "1a", 0, 0, 0], ["Pb", "1a", 0, 0, 0.4698], ["Zr", "1b", 0.5, 0.5, 0.711], ["Ti", "1b", 0.5, 0.5, 0.2056], ["O", "1b", 0.5, 0.5, 0.4109], ["O", "1b", 0.5, 0.5, 0.9393], ["O", "2c", 0.5, 0, 0.1733], ["O", "2c", 0.5, 0, 0.6519]], "relaxed_in": "r²SCAN", "starting_structure": "a calculated one from the Materials Project"}, "values": {"electron_mass_mₑ": 0.98, "electron_masses_by_direction_mₑ": {"in the ab plane": 0.66, "along c": "over 50"}, "electron_density_of_states_mass_mₑ": 2.2, "effective_density_of_conduction_states_at_300_K_per_cm3": 8e+19, "conduction_bottom_at": "Γ", "distance_to_the_next_conduction_band_eV": 0.7, "hole_mass_mₑ": 0.6, "hole_masses_by_direction_mₑ": {"in the ab plane": 0.47, "along c": 1.3}, "hole_density_of_states_mass_mₑ": 1.0, "effective_density_of_valence_states_at_300_K_per_cm3": 2.7e+19, "valence_top_at": "X", "distance_to_the_next_valence_band_eV": 0.58}, "ground_state": {"method": "r²SCAN", "program": "dft", "energy_above_hull_meV_per_atom": 37, "magnetic_order": "none"}, "notes_on_the_results": {"notes": ["Electrons, whose edge lies at Γ: 0.66 mₑ in the ab plane and 40000 along c, with a harmonic mean of 0.98. Their density-of-states mass, with all bands and valleys, is 2.16 mₑ. At the edge's own wavevector, the next band lies 0.70 eV higher. Among the states within 0.1 eV of the edge, that vertical distance is no smaller.", "HSE06 puts the conduction bottom at Z, so the electrons' masses may differ from these.", "The remaining notes are on the crystal's structure and ground state.", "Another structure of this formula, one from the Materials Project in space group P4mm too but with its atoms arranged differently, lies 16 meV per atom below the crystal."]}, "run_times": {"this_property": ["r²SCAN single point with band energies, 4 runs (10 atoms, 64 k-points): from 8 s (bands at 1 k-point) to 19 s (bands at 152 k-points) on 4 vCPUs (AMD EPYC), summing to 49 s.", "r²SCAN single point with band energies, 3 runs (10 atoms, 64 k-points): from 8 s to 11 s (both of those: bands at 320 k-points) on 16 vCPUs (AMD EPYC), summing to 29 s.", "BoltzTraP2, band interpolation and Boltzmann transport (10 atoms, 2 bands, 457 irreducible k-points): 22 s on 4 vCPUs (AMD EPYC).", "Together these used 12 vCPU-minutes."]}}